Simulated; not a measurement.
{"material": "amorphous SiO₂/largely crystalline HfO₂ with an oxide layer of 50% La and 50% Pa", "family": "dipole layers between amorphous silica and largely crystalline hafnia", "design": {"dopant": "La", "codopant": "Pa", "share": 50}, "added_cations_1e14_per_cm2": {"La": 3.63, "Pa": 3.63}, "method": "Learned potentials made this structure. NEP89 quenched the two films, and PET-MAD relaxed them, and then, with every mass set to 25 u, melted the middle of the stack at 5000 K, held it at 3200 K for 4.5 ps, cooled it to 1400 K in 9 ps and then to 100 K, and relaxed it. r²SCAN at 500 eV (PAW, Γ point, dipole correction) then relaxed it for up to 12 steps, towards 0.12 eV/Å. Atoms tagged 0 stayed where the potentials put them, and those tagged 2 moved as one body. The undoped stacks' and crystalline oxides' values were calculated beforehand in the DFT code, with the same PAW files. A threshold shift is the vacuum step of a blank, which is the same stack with a layer of HfO₂, less this stack's.", "check_against_measurements": "This method missed its check: for six elements, differences between mean shifts were 0.32 V off, where 0.25 was allowed and predicting no change gives 0.44. That supports a large change's direction, and not its size. The other quantities are unchecked. No measured shift was compared for Pa.", "limits": "There is no silicon channel, gate metal or fixed charge, and the layer was put at the interface by hand. The potentials have no explicit long-range electrostatics. PET-MAD's energies favour large dipoles more than r²SCAN's do, so it probably exaggerates differences between layers. The slab's free faces can set its gap. The melt's height is fixed by an assumed volume for each oxide, which the added thickness mostly repeats.", "note": "This is one small glass. Its step scatters from glass to glass by 0.6 to 1.2 V, depending on the layer, so only the mean of many is a prediction. A state's shares are as the DFT code divides it among the atoms, and another division would give other shares.", "zero_of_the_shifts": "The blank only adds HfO₂ to HfO₂, which should shift nothing, yet its vacuum step lies 0.26 ± 0.05 V from that of the stack with no layer, for an unknown cause. So the zero of these shifts is unsure by about that much, and those from the blank were mostly more negative than the measured ones.", "threshold_shift_of_all_cells_V": {"mean": -0.387, "standard_error": 0.07, "cells": 128, "mean_from_the_stack_with_no_layer": -0.122}, "r2SCAN": {"vacuum_step_hafnia_less_silica_eV": -0.623, "slab_gap_eV": 2.708, "highest_filled_state_shares": {"Si": 0.0, "O": 0.95, "Hf": 0.05, "La": 0.0, "Pa": 0.0}, "lowest_empty_state_shares": {"Si": 0.0, "O": 0.12, "Hf": 0.02, "La": 0.0, "Pa": 0.85}, "threshold_shift_V": -1.31, "largest_force_left_eV_per_angstrom": 0.607, "dopants": {"La": {"effective_coordination_number": 5.39, "oxygen_bond_angstrom": 2.419, "share_of_its_oxygens_on_Si": 0.32, "share_of_its_oxygens_on_Hf": 0.63}, "Pa": {"effective_coordination_number": 5.6, "oxygen_bond_angstrom": 2.19, "share_of_its_oxygens_on_Si": 0.19, "share_of_its_oxygens_on_Hf": 0.67}}, "Si_O_Si_bridges": 43, "oxygens_on_one_Si": 10, "O_O_bonds": 0}, "structure_from_the_learned_potentials": {"cell_angstrom": [10.5, 10.5, 30.0], "elements": "Si O O O O Si Si O O O Si O Si O O Si Si O Si Si O O O O O O O Si O O Si O O O O O O O Si O Si Si O O Si O Si O O O O Si O O O O Si O O O Si O O Si O O Si O O Si Si Si O Hf Hf O O O O O O O O Hf O Hf O O O O O Hf O Hf O Hf O O O O O Hf Hf O O Hf Hf O O O O O Hf Hf O O O O Hf Hf O O O O Hf Hf O O O O Hf Hf O O Hf Hf O Hf Hf O O O Hf O La O O Pa O O O O O O O O O La La O O La O O Pa O Pa Pa", "tags": "000001011011011100101010101100101100001101100101011011011110000110100100221222121111112221212121122121112212111222111122122112111222222112212211111111111111111111111111", "positions_angstrom": [[2.89, 8.423, 5.957], [7.888, 6.806, 6.306], [8.286, 2.009, 7.284], [9.665, 8.575, 5.809], [4.387, 8.602, 5.382], [7.846, 8.737, 17.24], [6.776, 9.222, 8.839], [4.111, 3.386, 9.919], [8.87, 3.494, 12.96], [8.072, 8.752, 7.975], [9.248, 1.98, 12.581], [0.211, 5.307, 10.587], [1.938, 3.24, 7.024], [7.228, 0.094, 9.633], [8.693, 6.048, 13.579], [9.31, 5.934, 10.051], [1.843, 8.073, 8.498], [3.144, 2.26, 6.545], [9.755, 8.675, 11.226], [1.388, 6.0, 6.499], [5.997, 2.066, 10.748], [4.971, 0.527, 5.792], [0.44, 8.039, 12.208], [1.742, 9.541, 5.6], [8.18, 5.355, 11.081], [8.966, 5.626, 8.494], [9.522, 7.551, 10.089], [8.015, 4.841, 12.646], [0.643, 9.047, 7.957], [0.4, 2.81, 6.72], [0.392, 1.051, 10.263], [2.182, 4.626, 6.262], [2.41, 6.369, 11.733], [6.509, 4.62, 13.171], [7.006, 9.18, 5.547], [5.868, 2.868, 6.236], [1.496, 6.551, 8.031], [10.315, 5.756, 6.202], [2.024, 7.931, 11.627], [6.429, 8.196, 10.06], [8.16, 8.385, 6.381], [6.801, 0.724, 11.082], [7.925, 1.174, 12.117], [10.125, 0.452, 6.33], [8.85, 5.644, 6.87], [1.999, 1.463, 10.253], [0.329, 9.528, 6.419], [2.047, 8.275, 10.046], [4.987, 1.571, 8.296], [10.228, 2.092, 11.292], [2.94, 9.018, 12.317], [9.874, 1.693, 7.301], [10.439, 10.057, 10.716], [5.975, 10.048, 11.854], [2.157, 7.042, 5.522], [2.523, 4.526, 15.844], [6.677, 8.545, 11.666], [2.129, 3.796, 11.401], [8.307, 8.849, 11.911], [5.635, 9.435, 7.712], [4.702, 1.822, 6.703], [6.578, 3.609, 8.598], [3.113, 8.473, 7.574], [1.316, 5.152, 11.763], [9.31, 0.724, 19.972], [1.97, 3.516, 8.609], [2.54, 3.014, 10.037], [10.328, 1.296, 8.786], [8.047, 4.34, 6.406], [5.457, 2.697, 9.374], [7.188, 3.207, 7.128], [5.518, 9.542, 6.099], [3.406, 2.183, 22.79], [10.405, 0.712, 24.183], [1.503, 3.45, 17.211], [6.902, 2.182, 22.795], [5.151, 4.67, 24.56], [5.157, 7.111, 24.611], [6.372, 6.142, 19.799], [5.158, 9.919, 24.556], [1.79, 8.674, 20.927], [6.866, 2.914, 18.812], [1.386, 0.716, 20.426], [3.076, 6.431, 16.034], [1.27, 5.693, 19.46], [2.091, 7.508, 19.042], [10.403, 4.71, 22.603], [10.4, 7.434, 22.798], [10.411, 9.961, 22.599], [3.198, 3.943, 18.566], [1.658, 9.916, 24.554], [5.252, 7.591, 19.285], [3.403, 4.711, 22.605], [3.088, 4.708, 20.429], [10.404, 2.185, 22.797], [7.05, 4.373, 20.294], [1.353, 6.985, 17.159], [3.404, 7.431, 22.801], [8.652, 4.67, 24.559], [4.634, 5.905, 14.947], [6.908, 7.429, 22.792], [2.995, 10.314, 16.875], [10.025, 6.251, 18.239], [3.6, 6.633, 20.178], [1.658, 1.858, 24.607], [3.406, 0.712, 24.182], [10.467, 2.351, 20.416], [8.65, 7.114, 24.618], [8.678, 10.117, 17.225], [6.837, 8.744, 18.561], [3.183, 9.373, 18.76], [3.41, 9.956, 22.6], [6.904, 5.964, 24.187], [8.652, 3.3, 23.086], [5.056, 3.821, 20.756], [8.591, 4.981, 18.856], [4.616, 1.326, 13.814], [0.055, 8.073, 19.129], [6.903, 0.714, 24.186], [8.653, 8.55, 23.083], [3.999, 7.15, 17.692], [1.651, 4.666, 24.559], [8.658, 9.923, 24.551], [4.611, 1.144, 20.018], [3.4, 10.275, 13.764], [1.653, 8.547, 23.083], [8.619, 8.862, 21.008], [10.34, 4.936, 16.675], [8.694, 7.347, 17.129], [5.152, 1.863, 24.613], [5.153, 3.302, 23.085], [5.157, 8.548, 23.084], [1.648, 7.108, 24.613], [6.904, 9.96, 22.602], [10.399, 5.962, 24.189], [3.204, 10.328, 20.555], [0.229, 2.273, 16.219], [1.655, 3.3, 23.083], [3.401, 5.962, 24.19], [8.68, 3.265, 21.001], [8.652, 1.862, 24.612], [6.905, 4.707, 22.604], [10.387, 9.573, 20.448], [4.114, 9.424, 15.356], [7.046, 10.489, 20.277], [5.07, 8.933, 20.823], [1.045, 9.966, 17.165], [4.776, 2.396, 18.212], [9.871, 1.073, 13.742], [8.104, 1.863, 15.837], [0.074, 3.086, 18.642], [6.893, 8.808, 15.92], [9.919, 8.622, 14.887], [5.283, 2.908, 16.254], [5.051, 0.452, 17.377], [6.116, 7.581, 12.753], [1.682, 3.367, 21.013], [6.291, 0.536, 15.401], [4.587, 3.748, 14.182], [1.973, 0.36, 14.926], [2.009, 7.337, 14.596], [6.709, 6.751, 14.816], [7.524, 4.764, 16.061], [0.74, 5.159, 13.266], [8.529, 3.461, 17.085], [2.742, 1.755, 17.314], [0.053, 6.725, 14.6], [10.286, 0.252, 15.702]]}, "structure_after_r2SCAN": {"cell_angstrom": [10.5, 10.5, 30.0], "elements": "Si O O O O Si Si O O O Si O Si O O Si Si O Si Si O O O O O O O Si O O Si O O O O O O O Si O Si Si O O Si O Si O O O O Si O O O O Si O O O Si O O Si O O Si O O Si Si Si O Hf Hf O O O O O O O O Hf O Hf O O O O O Hf O Hf O Hf O O O O O Hf Hf O O Hf Hf O O O O O Hf Hf O O O O Hf Hf O O O O Hf Hf O O O O Hf Hf O O Hf Hf O Hf Hf O O O Hf O La O O Pa O O O O O O O O O La La O O La O O Pa O Pa Pa", "tags": "000001011011011100101010101100101100001101100101011011011110000110100100221222121111112221212121122121112212111222111122122112111222222112212211111111111111111111111111", "positions_angstrom": [[2.89, 8.423, 5.957], [7.888, 6.806, 6.306], [8.286, 2.009, 7.284], [9.665, 8.575, 5.809], [4.387, 8.602, 5.382], [8.024, 8.919, 17.071], [6.776, 9.222, 8.839], [4.138, 3.429, 9.895], [8.978, 3.54, 12.989], [8.072, 8.752, 7.975], [9.323, 2.026, 12.563], [0.352, 5.309, 10.424], [1.938, 3.24, 7.024], [7.241, 0.105, 9.621], [8.77, 6.13, 13.594], [9.427, 5.962, 10.004], [1.843, 8.073, 8.498], [3.144, 2.26, 6.545], [9.877, 8.677, 11.192], [1.388, 6.0, 6.499], [5.986, 2.05, 10.734], [4.971, 0.527, 5.792], [0.553, 8.025, 12.166], [1.742, 9.541, 5.6], [8.36, 5.394, 11.083], [8.966, 5.626, 8.494], [9.635, 7.574, 10.04], [8.155, 4.913, 12.644], [0.643, 9.047, 7.957], [0.4, 2.81, 6.72], [0.443, 1.062, 10.241], [2.182, 4.626, 6.262], [2.542, 6.337, 11.613], [6.612, 4.664, 12.98], [7.006, 9.18, 5.547], [5.868, 2.868, 6.236], [1.496, 6.551, 8.031], [10.315, 5.756, 6.202], [2.141, 7.911, 11.605], [6.47, 8.216, 10.081], [8.16, 8.385, 6.381], [6.844, 0.742, 11.069], [7.956, 1.28, 12.09], [10.125, 0.452, 6.33], [8.85, 5.644, 6.87], [2.055, 1.456, 10.226], [0.329, 9.528, 6.419], [2.063, 8.276, 10.03], [4.987, 1.571, 8.296], [10.294, 2.12, 11.268], [3.115, 9.01, 12.179], [9.874, 1.693, 7.301], [10.546, 10.074, 10.72], [6.098, 10.064, 11.922], [2.157, 7.042, 5.522], [2.476, 4.647, 15.389], [6.797, 8.564, 11.671], [2.18, 3.786, 11.392], [8.425, 8.898, 11.853], [5.635, 9.435, 7.712], [4.702, 1.822, 6.703], [6.578, 3.609, 8.598], [3.113, 8.473, 7.574], [1.38, 5.178, 11.664], [9.187, 1.281, 19.439], [1.97, 3.516, 8.609], [2.576, 3.011, 10.016], [10.328, 1.296, 8.786], [8.047, 4.34, 6.406], [5.469, 2.695, 9.366], [7.188, 3.207, 7.128], [5.518, 9.542, 6.099], [3.333, 2.692, 22.267], [10.332, 1.222, 23.66], [1.541, 3.627, 16.854], [6.828, 2.692, 22.271], [5.078, 5.179, 24.036], [5.083, 7.62, 24.087], [6.214, 6.476, 19.261], [5.084, 10.429, 24.033], [1.645, 9.168, 20.315], [6.834, 3.141, 18.434], [1.292, 1.151, 19.851], [3.176, 6.509, 15.702], [1.372, 5.981, 18.936], [1.974, 7.95, 18.528], [10.329, 5.22, 22.08], [10.327, 7.943, 22.274], [10.338, 10.471, 22.075], [3.232, 4.283, 18.034], [1.585, 10.426, 24.031], [5.124, 8.031, 18.881], [3.33, 5.22, 22.081], [3.062, 5.122, 19.914], [10.33, 2.694, 22.273], [6.945, 4.766, 19.858], [1.283, 7.106, 16.638], [3.331, 7.941, 22.277], [8.578, 5.179, 24.035], [4.8, 5.968, 14.78], [6.835, 7.939, 22.268], [3.195, 10.498, 16.567], [10.052, 6.302, 17.937], [3.473, 7.081, 19.69], [1.585, 2.368, 24.083], [3.333, 1.222, 23.658], [10.418, 2.759, 20.046], [8.577, 7.624, 24.094], [9.169, 9.954, 17.603], [6.771, 9.02, 18.124], [3.473, 9.592, 18.429], [3.337, 10.466, 22.076], [6.831, 6.473, 23.664], [8.579, 3.809, 22.562], [4.986, 4.201, 20.278], [8.462, 5.207, 18.431], [4.412, 1.586, 13.313], [-0.062, 8.077, 18.798], [6.83, 1.224, 23.662], [8.58, 9.059, 22.559], [4.028, 7.553, 17.172], [1.578, 5.176, 24.035], [8.585, 10.432, 24.027], [4.516, 1.554, 19.488], [3.318, 10.493, 13.46], [1.58, 9.057, 22.559], [8.585, 9.366, 20.449], [10.302, 5.075, 16.224], [8.641, 7.414, 16.806], [5.078, 2.372, 24.09], [5.08, 3.811, 22.562], [5.084, 9.057, 22.56], [1.574, 7.618, 24.089], [6.831, 10.469, 22.078], [10.326, 6.472, 23.665], [3.112, 10.764, 20.073], [0.217, 2.257, 16.138], [1.581, 3.81, 22.56], [3.328, 6.471, 23.667], [8.628, 3.722, 20.525], [8.579, 2.372, 24.089], [6.832, 5.217, 22.08], [10.233, 10.0, 19.597], [4.338, 9.783, 14.938], [6.951, 10.95, 19.764], [5.045, 9.382, 20.414], [1.304, 9.92, 17.176], [4.798, 2.734, 17.682], [9.918, 1.096, 13.712], [8.197, 1.614, 15.984], [0.068, 3.636, 18.296], [7.407, 9.318, 15.606], [10.161, 8.796, 14.788], [5.311, 3.0, 15.666], [5.146, 0.747, 16.991], [6.302, 7.563, 12.754], [1.657, 3.804, 20.51], [6.313, 0.796, 14.872], [4.543, 3.961, 13.636], [1.959, 0.369, 14.82], [2.182, 7.371, 14.235], [6.863, 6.881, 14.876], [7.556, 4.693, 15.789], [0.747, 5.246, 13.123], [8.603, 3.484, 16.866], [2.782, 1.945, 16.984], [0.206, 6.788, 14.566], [10.337, 0.23, 15.682]]}, "run_times": ["melt and quench of 2 cells with the learned potential PET-MAD, 64 runs (168 atoms): 1,933 to 6,230 s each on 4 vCPUs (AMD EPYC, Intel Xeon).", "r²SCAN relaxation, 128 runs (168 atoms): 371 to 2,107 s each on 16 vCPUs (AMD EPYC, Intel Xeon).", "HSE06 single point, 4 runs (168 atoms): 621 to 896 s each on 16 vCPUs (AMD EPYC, Intel Xeon)."]}